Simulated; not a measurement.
{"formula": "Ti6Rh5Pt", "space_group": "Immm", "property": "Bader charges", "method": {"name": "r²SCAN, with Bader's analysis of the density", "program": "our DFT code", "known_error": "In our tests on over 100 crystals, our DFT code's and VASP's mean charges of an element differed by 0.01 e in the median, and by about 0.3 e at most, in perchlorates, where our DFT code's match a calculation with all the electrons."}, "notes": ["Sites are numbered by element in the order of the structure's list, and are given only where an element's atoms differ by 0.05 e or more.", "A Bader charge is not an oxidation state: in a salt it's usually smaller, and in an alloy it also counts how the atoms share the space.", "Our own script averages the atoms' charges, and gives any maximum of the density on a bond between two like atoms of a non-metal or metalloid to those atoms.", "Electrons between the atoms, as in an electride, count as an atom's unless the density has a maximum there.", "The values leave out spin–orbit coupling."], "caution": "The crystal's structure or ground state is in some doubt; see the notes after the results.", "values": {"mean_charges_e": {"Ti": 1.41, "Rh": -1.36, "Pt": -1.7}, "charges_of_unlike_sites_e": {"Rh1": -1.41, "Rh2": -1.43, "Rh3": -1.26}, "mean_basin_volumes_Å3": {"Ti": 9.7, "Rh": 19.6, "Pt": 21.9}}, "structure": {"cell": {"a": 4.116, "b": 7.008, "c": 12.352}, "sites": [["Ti", "4g", 0, 0.243, 0], ["Ti", "8l", 0, 0.2535, 0.3321], ["Rh", "2b", 0, 0.5, 0.5], ["Rh", "4i", 0, 0, 0.1687], ["Rh", "4j", 0.5, 0, 0.3359], ["Pt", "2c", 0.5, 0.5, 0]], "relaxed_in": "r²SCAN", "starting_structure": "a calculated one from the Alexandria database"}, "ground_state": {"method": "r²SCAN", "program": "our DFT code", "energy_above_hull_meV_per_atom": 30, "magnetic_order": "antiferromagnetic"}, "notes_on_the_results": {"notes": ["The remaining notes are on the crystal's structure and ground state.", "DFT often gives a metal weak moments that the real one lacks, so this one's may not be real."]}, "run_times": {"this_property": ["Our DFT code, r²SCAN single point with Bader charges (24 atoms, 240 k-points, spin-polarised): 81 s on 16 vCPUs (AMD EPYC)."]}}